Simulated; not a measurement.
{"formula": "Rb3PbMn2Br9", "space_group": "P-3m1", "property": "refractive index and optical absorption", "method": {"name": "r²SCAN+U+rVV10 by independent particles, moved to HSE06's gap, without excitons, local fields, phonons or spin–orbit coupling", "program": "dft", "known_error": "We have no test on magnets, and in our tests on 54 other crystals with direct gaps over 1.2 eV, it missed the refractive index measured below the gap by 3% on average."}, "notes": ["In a magnet one shift for all transitions is crude, and those within an ion's own shell, which colour many such crystals, are missing. If p, d or f levels of Pb form a band edge, spin–orbit coupling mixes them, which can brighten a weak or forbidden transition, though not one that parity forbids, and can shrink the spread between polarisations.", "Spin–orbit coupling, which is left out, narrows the band gap by an estimated 0.48 eV, and may move the onsets by as much. A solar cell's efficiency could be far from this one.", "The onsets share the error of HSE06's gap. In our tests on 44 magnetic insulators of 3d metals, HSE06 missed the measured gap, mostly an edge of absorption, by 0.7 eV on average, and was usually too wide.", "The remaining notes are on the crystal's structure and ground state.", "In our tests on five chlorides and bromides, the gap in r²SCAN with a U was up to 1.5 eV too narrow.", "With spin–orbit coupling a gap in r²SCAN+U+rVV10 is usually too narrow, so it needn't be nearer the real one than the gap without.", "r²SCAN+U+rVV10 can choose the wrong magnetic order, or give one to a crystal that really has none."], "caution": "The crystal's structure or ground state is in some doubt; see the notes after the results.", "values": {"refractive_index_at_long_wavelengths": 1.91, "electronic_permittivity": 3.64, "refractive_index_at_589_nm": 1.97, "refractive_index_at_589_nm_by_polarisation": {"across c": 1.97, "along c": 1.98}, "birefringence_at_long_wavelengths": 0.014, "birefringence_at_589_nm": 0.015, "abbe_number": 19, "onset_of_direct_absorption_at_1_per_μm_eV": 4.03, "onset_above_band_gap_eV": 0.42, "onset_of_direct_absorption_at_10_per_μm_eV": 4.16, "direct_absorption_at_589_nm_per_μm": 0, "efficiency_of_an_ideal_solar_cell_0.5_μm_thick_by_direct_absorption_percent": 0.0}, "structure": {"cell": {"a": 7.74, "c": 9.637}, "sites": [["Rb", "1a", 0, 0, 0], ["Rb", "2d", "1/3", "2/3", 0.318], ["Pb", "1b", 0, 0, 0.5], ["Mn", "2d", "1/3", "2/3", 0.8453], ["Br", "3e", 0.5, 0, 0], ["Br", "6i", 0.1738, 0.8262, 0.6839]], "relaxed_in": "r²SCAN+U+rVV10 (U = 1.7 eV on Mn)", "starting_structure": "a calculated one from the Alexandria database"}, "ground_state": {"method": "r²SCAN+U+rVV10", "program": "dft", "energy_above_hull_meV_per_atom": 45, "magnetic_order": "antiferromagnetic"}, "notes_on_the_results": {"notes": ["Every transition is moved up by 0.56 eV, which makes the least direct gap 4.02 eV, as in HSE06. The band gap in HSE06 is 3.62 eV, and without phonons nothing is absorbed between the two.", "The transition across r²SCAN+U+rVV10's least direct gap, at H, is weak: its Kane energy 2|p|²/m is 0.78 eV, as a mean over polarisations (1.2 across c and 0.00 along c). The first transition at that point whose mean Kane energy is 1 eV or more lies 1.05 eV higher.", "Some polarisation reaches 1 per μm at 4.02 eV, and at 4.13 eV all of them do, a spread of 0.10 eV. By axis, it is first reached at 4.02 eV across c and 4.13 eV along c.", "Up to 11 eV, the mean ε₂, smoothed by 0.1 eV, has peaks of 1.5 at 4.3 eV, 5.6 at 5.1 eV, 3.6 at 6.1 eV and 4.7 at 8.7 eV.", "The remaining notes are on the crystal's structure and ground state.", "In rougher runs, whose k-points may differ, another magnetic order lies only 1.6 meV per Mn above the one that is given, and has a gap in r²SCAN+U+rVV10 that is about 0.4 eV narrower."]}, "run_times": {"this_property": ["HSE06 single point with band energies (15 atoms, 18 k-points, bands at 4 k-points, spin-polarised): 2.0 min on 16 vCPUs (Intel Xeon).", "PBEsol+U single point (15 atoms, 9 k-points, spin-polarised): 6 s on 4 vCPUs (Intel Xeon).", "HSE06 single point (15 atoms, 18 k-points, spin-polarised): 51 s on 16 vCPUs (Intel Xeon).", "r²SCAN+U+rVV10 single point with independent-particle optics (15 atoms, 100 k-points, 163 bands, k·p interpolation between the k-points, spin-polarised): 77 s on 16 vCPUs (Intel Xeon).", "r²SCAN+U+rVV10 single point with independent-particle optics (15 atoms, 100 k-points, 1 k-point for the optics, 46 empty bands, spin-polarised): 48 s on 16 vCPUs (Intel Xeon).", "Together these used 79 vCPU-minutes."]}}